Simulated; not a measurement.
{"material": "amorphous Si₉₃O₇ at 2.376 g/cm³", "nominal_atomic_percent": {"O": 7.0, "Si": 93.0}, "how_its_cells_were_made": "Learned potentials (NEPs) cooled 6 melts of about 100 atoms (starting temperature 1900 to 2200 K) at 3.3 to 14 K/ps, at the stated density. Of several coolings of each, the amorphous one of lowest energy was annealed by the learned potential PET-MAD. The amorphous ones were 6 from NEP89. VASP, in r²SCAN+rVV10 without spin, then relaxed each glass's atoms at 0 K. Springs hindered gas molecules from forming while it was hot. The density is an input. So fast a quench leaves far more dangling bonds than a real film has, and the composition may really crystallise or unmix.", "cell": "Number 1 of 6. One cell's values scatter about the glass's.", "atoms_in_the_cell": {"O": 7, "Si": 93}, "structure": {"method": "A learned potential's quench, last relaxed in r²SCAN+rVV10 by our DFT code.", "cubic_cell_side_angstrom": 12.394, "positions_angstrom": {"O": [[12.06, 3.28, 0.93], [11.72, 3.93, 4.15], [1.12, 2.12, 3.75], [0.2, 0.66, 0.81], [10.08, 1.52, 0.41], [11.11, 1.71, 2.76], [11.45, 1.57, 5.33]], "Si": [[3.55, 4.29, 3.6], [10.37, 4.88, 7.65], [11.48, 1.78, 1.19], [6.34, 7.45, 10.6], [11.92, 0.33, 6.31], [9.65, 6.5, 0.23], [7.57, 3.43, 5.31], [3.34, 6.3, 4.76], [3.93, 5.65, 0.26], [3.21, 0.9, 5.79], [3.36, 6.76, 8.37], [4.74, 9.04, 10.53], [3.2, 8.64, 7.02], [7.54, 3.79, 12.09], [4.7, 0.37, 2.18], [4.64, 2.29, 0.94], [6.16, 5.42, 0.78], [7.06, 0.18, 2.41], [2.26, 2.74, 4.8], [1.79, 8.04, 5.09], [5.45, 8.84, 3.31], [2.44, 11.16, 11.55], [1.86, 10.38, 7.86], [7.59, 10.72, 1.14], [3.44, 9.23, 2.2], [11.93, 2.34, 4.0], [10.93, 5.37, 4.05], [4.0, 11.09, 0.82], [7.43, 7.29, 0.28], [0.12, 7.12, 3.35], [7.04, 2.35, 1.45], [5.41, 10.68, 4.77], [0.05, 5.77, 7.25], [1.26, 6.1, 9.24], [7.24, 1.25, 6.23], [10.67, 10.66, 9.03], [10.5, 2.69, 8.31], [11.5, 9.95, 0.79], [3.67, 1.5, 9.0], [3.6, 11.95, 4.0], [1.86, 10.14, 3.87], [5.15, 5.81, 9.51], [7.62, 6.92, 5.53], [8.78, 5.67, 9.13], [5.79, 4.98, 3.04], [5.57, 6.83, 4.41], [6.93, 11.35, 10.09], [3.6, 5.14, 6.71], [11.12, 3.15, 10.51], [3.1, 11.7, 9.36], [12.04, 9.47, 3.06], [5.04, 1.64, 7.07], [7.97, 1.0, 10.02], [11.63, 0.03, 10.21], [5.31, 9.63, 6.81], [4.51, 2.42, 10.97], [9.48, 10.72, 12.28], [0.32, 11.75, 12.18], [1.15, 4.09, 10.44], [1.71, 2.72, 8.6], [10.03, 11.68, 7.1], [6.77, 4.47, 8.53], [8.82, 7.59, 3.62], [3.58, 4.55, 10.66], [6.63, 2.87, 10.21], [1.57, 4.02, 6.65], [0.5, 7.98, 10.28], [0.94, 4.21, 0.45], [1.53, 11.62, 5.93], [5.58, 3.88, 6.58], [5.85, 10.57, 11.99], [9.49, 4.72, 11.18], [0.68, 6.48, 1.17], [12.12, 7.95, 6.35], [9.16, 5.14, 5.72], [8.85, 10.29, 5.74], [2.48, 8.84, 11.22], [5.12, 10.64, 8.87], [9.38, 5.62, 2.41], [11.61, 7.78, 12.26], [12.37, 1.28, 8.38], [8.84, 1.11, 7.89], [10.47, 8.89, 4.73], [8.83, 9.87, 10.19], [7.4, 11.89, 4.67], [9.74, 0.55, 11.48], [7.41, 8.72, 2.13], [7.79, 3.85, 3.05], [3.01, 3.89, 1.43], [8.07, 7.93, 9.14], [7.49, 8.73, 6.98], [2.72, 7.57, 0.76], [12.32, 9.2, 8.39]]}}, "density": {"method": "It's an input.", "g_per_cm3": 2.38}, "pressure": {"method": "The static pressure at that density, in r²SCAN+rVV10 by our DFT code.", "known_error": "It was within 1.5 GPa of VASP's in 19 films. It depends on the quench, and isn't a prediction of a deposited film's stress.", "gpa": 2.8}, "thermal_conductivity": {"method": "Calculated by the harmonic theory of Allen and Feldman, in r²SCAN+rVV10 without spin, by our plane-wave PAW DFT code. That relaxed the cell's atoms again at its volume, to 0.003 eV/Å, and found its force constants by perturbation theory, at 500 eV and the k-point (¼, ¼, ¼). They were interpolated to 4×4×4 wavevectors. The long-ranged forces of the Born charges are left out in this cell, where the filled and empty levels at that k-point, which may be a defect's, lie within 0.5 eV, and the levels there are smeared by 0.05 eV. A mode's diffusivity sums its couplings to the others by the heat flux, and we gave that sum's delta function a Gaussian's standard deviation of 1.2 meV, which is four spacings of the lower half of the modes. The modes have Bose–Einstein statistics, and the structure is frozen at every temperature. Anharmonicity, the long free paths of sound waves, any electrons' heat and a film's interfaces are left out.", "known_error": "It failed its check, and can read far too low. For 17 films of silicon nitride, silicon and carbon at room temperature, it gave a median 0.7 of the measured value, and 0.4 to 1.0 for eight in ten. It told them apart no better than one constant does. Hydrogenated silicon came out at a third of the measured value, and a bulk diamond-like carbon at under a tenth. Three carbon films read 0.8 to 1.5 at room temperature, and 0.4 to 0.9 at 100 K.", "cautions": ["Some of these results are doubtful; see the notes after them."], "at_300_k_w_per_m_k": 0.769, "along_x_y_and_z_at_300_k_w_per_m_k": [0.743, 0.756, 0.809], "by_temperature_w_per_m_k": {"100 K": 0.461, "150 K": 0.606, "200 K": 0.689, "250 K": 0.738, "300 K": 0.769, "400 K": 0.803, "500 K": 0.82, "600 K": 0.83}, "notes_on_the_results": {"cautions": ["In this cell, halving or doubling the Gaussian changes the value at 300 K by 11%.", "In this cell, halving or doubling the Gaussian changes the value at 100 K by 16%."]}}, "run_times": ["r²SCAN+rVV10 relaxation, perturbation theory and Allen–Feldman sums in our DFT code (100 atoms): 1,410 s on 16 vCPUs (AMD EPYC)."]}